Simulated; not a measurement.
{"formula": "RbClO3", "space_group": "R3m", "property": "relaxed structure and ground state", "method": {"name": "revPBE+D3", "program": "dft", "in_general": "The crystal is relaxed with density functional theory in a plane-wave PAW code, using revPBE+D3, with spin. That is revPBE, a GGA functional, with the D3(BJ) correction for dispersion forces. DFT starts from a learned potential's guess (PET-MAD or PET-OMat) where that lies near the starting structure, and from the starting structure too where the guess goes far. A few collinear magnetic orders are tried wherever a moment survives, and the relaxation keeps the starting symmetry unless such an order lowers it. All this is at 0 K, for perfectly ordered crystals, without zero-point energy, spin–orbit coupling or a Hubbard U."}, "structure": {"cell": {"a": 6.187, "c": 8.512}, "sites": [["Rb", "3a", 0, 0, 0], ["Cl", "3a", 0, 0, 0.4721], ["O", "9b", 0.1312, 0.8688, 0.4051]], "relaxed_in": "revPBE+D3", "starting_structure": "a measured one from the Crystallography Open Database", "before_relaxation": {"space_group": "R3m", "cell": {"a": 6.092, "c": 8.173}, "sites": [["Rb", "3a", 0, 0, 0], ["Cl", "3a", 0, 0, 0.4668], ["O", "9b", 0.1296, 0.8704, 0.3981]]}}, "values": {"volume_Å3_per_atom": 18.81, "density_g_per_cm3": 2.98, "formation_energy_eV_per_atom": -0.771, "band_gap_eV": 5.24, "least_direct_gap_eV": 5.24, "magnetic_order": "none"}, "measured": ["Measured at an unlisted temperature: a = 6.092 Å and c = 8.173 Å (Brunton, Materials Research Bulletin 8, 791, 1973; COD 1524107). The relaxed volume is 7.4% larger. In the measured cell, the relaxed fractional coordinates put every atom within 0.05 Å of its measured place."], "notes_on_the_results": {"notes": ["Relaxed RbClO₃: space group R3m, 5 atoms in the primitive cell, 18.81 Å³ per atom, 2.98 g/cm³", "Neighbours: Rb has 12 O (3 at 3.11, 6 at 3.18 and 3 at 3.72 Å) [distorted RbO₁₂ cuboctahedron]. Cl has 3 O at 1.52 Å. O has 1 Cl at 1.52 Å and 4 Rb (1 at 3.11, 2 at 3.18 and 1 at 3.72 Å). The shortest Rb–Cl distance is 3.76 Å.", "Formation energy: −0.771 eV per atom, from bcc Rb (space group Im-3m), Cl₂ molecules and O₂ molecules.", "Magnetism: no moments survive from a start with parallel spins.", "Band gap (revPBE+D3): 5.24 eV, direct, at the zone-boundary point k = (0, 0, 1.5). Here k is in the reciprocal axes of the conventional cell."]}, "run_times": {"this_calculation": ["revPBE+D3 single point, 2 runs (5 atoms): 6 s (108 k-points, spin-polarised) and 6 s (500 k-points) on 4 vCPUs (Intel Xeon).", "revPBE+D3 relaxation (5 atoms, 108 k-points, 8 steps): 7 s on 4 vCPUs (Intel Xeon).", "revPBE+D3 single point with band energies, 2 runs (5 atoms, 108 k-points): 6 s (bands at 15 k-points) and 8 s (bands at 102 k-points) on 4 vCPUs (Intel Xeon).", "s-dftd3, D3 dispersion energies at several volumes (5 atoms): 1 s on 4 vCPUs (Intel Xeon).", "Together these used 2.3 vCPU-minutes."]}}